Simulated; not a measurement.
{"formula": "Ce2GeAt2", "space_group": "P-3m1", "property": "orbital make-up of the electronic states", "method": {"name": "r²SCAN+rVV10, with Löwdin's projections of the states", "program": "our DFT code", "known_error": "In our tests on 61 crystals, our DFT code and VASP agreed within 0.05 eV on a centre and 1 point on a share nine times in ten, but another choice of orbitals often changes a share by 10 to 60% of itself, and typically moves a centre by 0.1 eV, or by 0.3 for an early metal's d and 0.7 for a metal's p."}, "notes": ["Our DFT code projects the states on free atoms' orbitals, made orthogonal by Löwdin's method, and our own script averages over energy, so counts and shares are approximate.", "The values leave out spin–orbit coupling.", "The remaining notes are on the crystal's structure and ground state.", "One compound that might be among its lowest competing phases, Ce₆Ge₃At₅ (structure by analogy, space group C2/m, with 14 atoms in its primitive cell), went uncalculated, so the energy above the hull may be too low.", "Nearly all the compounds of At from which the hull is built are copies of like elements' compounds, so a missing competing phase is likelier than usual.", "r²SCAN leaves the 4f electron of trivalent Ce at the Fermi level, which can make an insulator a metal. A partly filled 4f shell has several states in r²SCAN, and a calculation can end in one that is up to 0.1 eV per atom above the lowest. Spin–orbit coupling, left out unless a result names it, is strong in At. In our r²SCAN tests it raised four astatides' formation energies by 0.2 eV per At atom, lowered KAtF₄'s by as much, and narrowed the astatides' gaps by up to 0.9 eV.", "Beside the open 4f shell of trivalent Ce, Eu or Yb, the gap in r²SCAN+rVV10 usually opens at the 4f levels, and was 4 to 8 times too narrow in our tests on five oxides.", "r²SCAN+rVV10 can choose the wrong magnetic order, or give one to a crystal that really has none."], "caution": "The crystal's structure or ground state is in some doubt; see the notes after the results.", "structure": {"cell": {"a": 4.435, "c": 11.096}, "sites": [["Ce", "2d", "1/3", "2/3", 0.1481], ["Ge", "1a", 0, 0, 0], ["At", "2d", "1/3", "2/3", 0.6565]], "relaxed_in": "r²SCAN+rVV10", "starting_structure": "a guess, made by putting other elements into another crystal's structure, with its cell estimated from like compounds, by learned potentials and a fit to DFT's volumes"}, "values": {"filled_shells": null, "shares_of_the_band_edges_percent": null}, "ground_state": {"method": "r²SCAN+rVV10", "program": "our DFT code", "energy_above_hull_meV_per_atom": 0, "magnetic_order": "antiferromagnetic", "kind_of_order_is_decided_in_this_method": false}, "notes_on_the_results": {"notes": ["A run for this analysis departs from the ground state's: the energy differs by over 25 meV per atom and the gap between the same k-points is 0.03 eV in place of 0.16. So one of the two isn't converged, or they are in different states. For that reason its figures, which follow, don't count as the crystal's values. Filled states per atom, of the shells that this analysis covers, with their centre, and in brackets their mean energies around the 10% and the 90% mark: Ce 5d, 1.8 electrons at −2.25 eV (−7.06 to −0.75); Ce 4f, 0.7 electrons at −0.33 eV (−1.73 to 0.00); Ge 4s, 1.4 electrons at −7.36 eV (−7.58 to −6.83); Ge 4p, 3.1 electrons at −1.05 eV (−1.89 to −0.71); At 6p, 5.2 electrons at −3.22 eV (−4.11 to −2.30). Energies are from the valence-band top, and states are counted down to −12 eV, or −17 for Ce 5d, Ge 4s, Ge 4p and At 6p. A shell may have gaps between its marks, and a little weight in a distant band can pull either one far out. The d shell of Ce is wide enough to take in part of its neighbours' states, so its count can be too high.", "A run for this analysis departs from the ground state's: the energy differs by over 25 meV per atom and the gap between the same k-points is 0.03 eV in place of 0.16. So one of the two isn't converged, or they are in different states. For that reason its figures, which follow, don't count as the crystal's values. States within 0.3 eV of the valence-band top: 94% Ce 4f, 4% Ce 5d and 1% Ge 4p. The highest filled state itself is 93% Ce 4f, 5% Ce 5d and 2% Ge 4p. The d shell of Ce is wide enough to take in part of its neighbours' states, so its share can be too high. States within 0.3 eV of the conduction-band bottom: 74% Ce 4f, 22% Ce 5d, 2% Ge 4p and 1% At 6p. The lowest empty state itself is 93% Ce 5d, 2% Ce 4f, 2% At 6p and 3% in other orbitals. The analysis covers only Ce 5d, Ce 4f, Ge 4s, Ge 4p and At 6p, so any other shell, such as the s of Ce, counts among the other orbitals, however large its part.", "The remaining notes are on the crystal's structure and ground state.", "The magnetic order is undecided, since the states that were compared may fill their orbitals differently."]}, "run_times": {"this_property": ["Our DFT code, r²SCAN+rVV10 single point with density of states, 2 runs (10 atoms, 1,352-point k-mesh for the density of states, spin-polarised): 4.4 min (196 k-points) and 8.5 min (600 k-points) on 16 vCPUs (Intel Xeon)."]}}